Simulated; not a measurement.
{"property": "adsorption energy", "adsorbate": "Zr(NEtMe)4", "adsorbate_name": "tetrakis(ethylmethylamido)zirconium", "adsorbate_formula": "C12H32N4Zr", "surface": "TiN(111), with a full layer of O in the places of the next N", "series": ["Adsorption of compounds of Zr on TiN(111), with a full layer of O in the places of the next N, changing the ligands", "Adsorption of Zr(NEtMe)4 on TiN(111), changing how the surface is ended"], "definition": "The energy of the slab with one adsorbate, less those of the relaxed clean slab and the free adsorbate, so that a negative one means binding. It has no zero-point, thermal or spin–orbit term.", "method": "Plane-wave PAW DFT, with a dipole correction and Gaussian smearing of 0.2 eV, extrapolated to none. r²SCAN+rVV10 relaxed the slabs at a cutoff of 570 eV with a shifted 2×2 mesh, and their energies are single points with a shifted 3×3 mesh. rev-vdW-DF2 and vdW-DF2 each relaxed the lowest structure and its references again, with no search of its own (so a looser form may be lower in it) and with the slab scaled to its own lattice, at 510 eV (570 for vdW-DF2). The free adsorbate is in a box, at Γ with 0.01 eV of smearing, relaxed from a conformer that the learned potential OrbMol chose. The DFT code's cutoffs are the middle of a smooth edge, and its single points have its search for lower electronic states. The slab's runs have no spin.", "slab": "The slab was cut from the bulk crystal, with 7 atomic layers, of which 4 are Ti. The lowest 3 are held at the bulk's places. A held layer of O covers its back. Its pattern was then repeated in a wider cell. Its cell has 76 Ti, 57 N and 38 O, and one adsorbate on one side, which is 0.68 per nm².", "search": "The learned potential PET-MAD with D3 and another learned potential proposed poses from 240 starts and 48 further moves. DFT took a few steps in 10 trials, and went on to relax 3. The search was for the whole molecule, and didn't look for its reactions, whose products may lie much lower. Starts were put in contact, so a barrier may lie between the gas and a structure here.", "known_errors": "This sort of face wasn't checked against measurements. On others r²SCAN+rVV10 mostly bound small adsorbates too strongly, with mean errors of 23% for atoms, radicals and CO on bare metals, 31% for other molecules there and 41% on bare conducting compounds. Against the RPA on its own structures, on Cu, Ru, Mo and TiN, r²SCAN+rVV10 bound molecules more strongly by 0.42 eV on average (44%, in 38 cases), and atoms and radicals by 0.45 eV (12%, in 17). rev-vdW-DF2 did so by 21% and 13%. In 70 random cases, two searches that were at least as thorough as this one differed by over 0.05 eV in five (by up to 1.2 eV, or about 50%), and in a sixth only one of them found a minimum with the molecule whole. So a lower structure is missed in a few per cent or more. In 25 cases, 1.3 to 2 times the area moved the energy by 0.02 eV on average (1%), and 0.19 at most. On ten metallic faces two more held layers moved CO's and O's energies by 0.06 eV on average (2%), and by 0.13 at most.", "notes": ["The full, ordered layer is an idealised ending."], "adsorption_energy_eV": {"r²SCAN+rVV10": -2.18, "rev-vdW-DF2": -1.91, "vdW-DF2": -2.45}, "agreement": "The 3 functionals agree on the sign. They span 0.54 eV, or 25% of r²SCAN+rVV10's value.", "in_r²SCAN+rVV10": {"geometry": {"about": "A bond here is a distance within 0.4 Å of the sum of two covalent radii, or 0.3 Å with H.", "binding": "1 of its N is bonded to 1 Ti of the surface. Within the slab 3 Ti–N bonds opened.", "bonds_to_the_surface": {"adsorbate N (which had bonds to 2 C and 1 Zr) to surface Ti (which had 3 N and 3 O among its neighbours)": {"ang": [2.03], "bond_index_ICOBI": [0.67]}}, "height_of_its_lowest_N_over_the_outermost_O_ang": 2.59, "its_most_changed_bonds_free_and_adsorbed_ang": {"Zr–N": [[2.072, 2.336], [2.076, 2.014], [2.063, 2.017], [2.054, 2.03]], "C–N": [[1.449, 1.498], [1.45, 1.494], [1.449, 1.457], [1.446, 1.453]]}, "angles_free_and_adsorbed_deg": {"at its bonded N": [[110.9, 121.8, 127.4], [102.8, 107.5, 116.9]]}, "largest_move_in_the_slab_but_for_H_ang": {"Ti": 1.54}, "shortest_distance_to_its_periodic_images_ang": 4.89}, "parts_of_the_energy_eV": {"straining_the_slab": 1.48, "straining_the_adsorbate": 0.78, "between_its_periodic_images_without_the_slab": -0.02, "joining_the_two_in_those_shapes": -4.42}, "rVV10's_term_within_the_whole_eV": -0.85, "bader_charges_e": {"net_on_the_adsorbate's_atoms": 0.31, "at_its_closest_bonds_before_and_after": {"adsorbate N (which had bonds to 2 C and 1 Zr)": [-1.26, -1.26], "surface Ti (which had 3 N and 3 O among its neighbours)": [2.09, 2.18]}}, "dipole_of_the_free_adsorbate_debye": 0.41, "work_function_clean_and_covered_eV": [5.63, 3.48], "d_band_centre_of_the_clean_site_from_the_fermi_level_eV": {"Ti": 0.69}, "structure": {"about": "In Å, from the slab's nearest atom, with z along the outward normal.", "cell_ang": [[13.02, 0.0, 0.0], [-6.51, 11.276, 0.0], [0.0, 0.0, 33.0]], "adsorbate": ["Zr 0.45 -1.80 3.19", "C -3.25 -2.88 4.92", "C -1.84 -3.43 4.75", "N -1.16 -2.97 3.56", "C -1.73 -3.44 2.31", "H -3.24 -1.79 4.95", "H -3.90 -3.19 4.10", "H -3.69 -3.24 5.85", "H -1.88 -4.53 4.74", "H -1.23 -3.15 5.62", "H -1.11 -3.14 1.45", "H -1.78 -4.54 2.27", "H -2.73 -3.04 2.11", "C 2.25 -2.28 6.81", "C 2.26 -1.19 5.74", "N 1.01 -1.09 5.01", "C -0.05 -0.42 5.75", "H 2.06 -3.25 6.35", "H 1.47 -2.10 7.56", "H 3.21 -2.32 7.33", "H 2.49 -0.22 6.20", "H 3.06 -1.40 5.03", "H -0.29 -0.93 6.69", "H -0.98 -0.40 5.17", "H 0.21 0.62 5.98", "C 1.26 -5.25 2.50", "C 2.42 -4.28 2.44", "N 2.03 -2.89 2.61", "C 3.15 -2.00 2.36", "H 0.55 -5.05 1.70", "H 0.73 -5.17 3.46", "H 1.61 -6.27 2.38", "H 3.17 -4.53 3.20", "H 2.93 -4.39 1.47", "H 2.85 -0.94 2.48", "H 3.53 -2.09 1.34", "H 3.98 -2.18 3.06", "C 1.80 1.54 2.61", "C 0.29 1.42 2.52", "N -0.22 0.11 2.02", "C -1.70 0.10 2.19", "H 2.06 2.57 2.86", "H 2.30 1.30 1.67", "H 2.19 0.90 3.41", "H -0.11 2.21 1.87", "H -0.15 1.59 3.51", "H -2.14 1.01 1.76", "H -1.97 0.07 3.25", "H -2.16 -0.76 1.69"], "nearest_atoms_of_the_slab": ["Ti 0.00 0.00 0.00", "O 4.46 -1.00 -0.61", "O 1.75 0.19 -0.44", "O -0.69 -1.62 -0.44", "O -0.34 -4.56 -0.61", "O 2.05 -2.77 -0.59", "O -1.04 1.41 -0.48", "O 2.41 -5.75 -0.61", "O -3.42 -0.40 -0.59", "O -3.08 -3.37 -0.60", "O 4.79 -3.96 -0.60", "O 4.12 1.97 -0.61", "O 1.37 3.15 -0.58", "Ti 3.06 -4.13 -1.53", "Ti 2.71 -1.19 -1.62", "O -3.77 2.57 -0.61", "Ti 2.36 1.77 -1.62", "Ti 0.68 -5.94 -1.55", "Ti 0.36 -2.95 -1.62", "O 0.00 -7.52 -0.60", "Ti -2.72 1.15 -1.63", "Ti -2.38 -1.76 -1.62", "Ti -2.04 -4.73 -1.51", "Ti 5.49 -2.38 -1.54", "O -1.37 4.35 -0.61", "O -2.74 -6.33 -0.60", "Ti -0.32 2.94 -1.62", "N 1.06 -1.43 -2.82", "N 0.71 1.62 -2.82", "N -1.76 -0.21 -2.82"]}}, "as_the_other_functionals_relaxed_it": {"rev-vdW-DF2": {"lattice_longer_by_percent": 0.1, "bond_from_its_N_to_Ti_ang": 2.05}, "vdW-DF2": {"lattice_longer_by_percent": 2.5, "bond_from_its_N_to_Ti_ang": 2.09}}, "orbital_levels_from_the_vacuum_eV": {"about": "An empty level within 1.2 eV of the vacuum is left out.", "r²SCAN+rVV10": {"free_adsorbate": {"highest_filled": -4.65}}}, "runs_below": "They are those on the slab with its adsorbate, and any that ran out of memory. The references' had like inputs, and are left out with their warnings. The first steps were stopped after six on purpose, which the DFT code can call a failure.", "run_times": ["relaxations with a learned potential, and not DFT (220 atoms): 86 s on one shared H100.", "search for poses with the learned potential PET-MAD-S 1.6.0 and D3 (220 atoms): 3,497 s on 16 vCPUs (Intel Xeon).", "run in the DFT code that needed more memory, 8 runs: 146 to 383 s each on 8 vCPUs (AMD EPYC, Intel Xeon).", "r²SCAN+rVV10 first steps from several poses in the DFT code, 3 runs (220 atoms): 712 to 2,472 s each on 16 vCPUs (AMD EPYC, Intel Xeon).", "r²SCAN+rVV10 relaxation, 3 runs (220 atoms): 141 to 1,673 s each on 16 vCPUs (AMD EPYC, Intel Xeon).", "r²SCAN+rVV10 single point, 2 runs (220 atoms): 532 to 751 s each on 32 vCPUs (Intel Xeon).", "rev-vdW-DF2 relaxation (220 atoms): 900 s on 16 vCPUs (Intel Xeon).", "rev-vdW-DF2 single point (220 atoms): 231 s on 32 vCPUs (Intel Xeon).", "vdW-DF2 relaxation (220 atoms): 603 s on 16 vCPUs (AMD EPYC).", "vdW-DF2 single point (220 atoms): 266 s on 32 vCPUs (Intel Xeon).", "run in the DFT code that needed more memory: 967 s on 16 vCPUs (AMD EPYC)."]}